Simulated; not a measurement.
{"formula": "CrSiSe3", "space_group": "R-3", "property": "lattice thermal conductivity", "of": {"temperature_K": 600}, "method": {"name": "the phonons' Boltzmann equation with three-phonon, four-phonon and isotope scattering but none by spins, and wave-like tunnelling between branches, on forces from r²SCAN+rVV10", "program": "The DFT code, phono3py 4.13 and FourPhonon 1.3, with our own scripts for the force constants", "known_error": "In our test of r²SCAN+rVV10 near 300 K on 14 crystals of layers or chains, and none of molecules, it was typically a factor of 1.4 from the measured value, and mostly too high. None of those was a metal or a magnet, or held hydrogen."}, "notes": ["The crystal is taken as perfectly ordered, and any mixing of its elements on one kind of site, as in a solid solution, would usually lower the conductivity, and greatly if their masses differ widely.", "The conductivity is a mean over directions, for the perfect lattice as it is at 0 K, whether or not that survives to this temperature.", "The force constants were fitted to the forces in 142 randomly displaced supercells, with Born charges found by perturbation theory with PBEsol+U, on the crystal as relaxed in that, with a U of 2.8 eV on Cr.", "Across weak bonds the value is the least sure: in three layered crystals, other random supercells moved it by 11 to 24%, and the ratio of the best direction to the worst by up to 37%.", "The forces are those of the antiferromagnetic state that was calculated, at 0 K. Heat that the spins carry is left out, and so is their scattering of phonons. That scattering would lower the lattice's part, above all where the spins are disordered. In our test at 300 K, MnF₂, MnO and MnTe, and NiO and Fe₂O₃ with a U, came out at 0.7 to 1.4 times their measured conductivities, but Cr₂O₃ at 3.4 times.", "The strongest bonds set the cubic forces' share, which says little of a loosely held atom.", "The carriers' medians are weighted by the heat that each mode carries, and that of the free path needn't be the product of the other two. These medians follow whichever modes still carry the heat, so more scattering can raise them.", "The carriers' speed along a direction is only its part that way, and the figures that name no direction are of the mean.", "Branches are counted from the lowest at each wavevector.", "The phonons' mesh has 1,089 wavevectors, and a listed mode's share of the heat is that of all its equivalent wavevectors together. The modes nearest Γ also stand for the longer waves that the mesh misses, so their shares, and those of the lowest frequencies, depend on the mesh.", "Tunnelling between branches is in the conductivity, and is left out of the shares of the heat and of the medians.", "The heat capacity and the diffusivity too are the vibrations' alone.", "Wavevectors q are in the reciprocal axes of the conventional cell.", "The remaining notes are on the crystal's structure and ground state.", "Without a U, the gap in r²SCAN+rVV10 of a compound with moments on an open d shell can be several times too narrow.", "r²SCAN+rVV10 can choose the wrong magnetic order, or give one to a crystal that really has none."], "values": {"conductivity_W_per_m_K": 8.6, "conductivity_by_axis_W_per_m_K": {"a": 12, "b": 12, "c": 1.1}, "isotopically_pure_conductivity_W_per_m_K": 8.7, "conductivity_in_100_nm_grains_W_per_m_K": 5.1, "conductivity_by_axis_within_one_100_nm_grain_W_per_m_K": {"a": 7.4, "b": 7.4, "c": 0.62}, "frequency_below_which_heat_is_carried_in_100_nm_grains_cm-1": {"50%": 61, "90%": 111}, "percent_of_heat_by_the_lowest_three_branches_in_100_nm_grains": 80, "lattice_thermal_diffusivity_mm2_per_s": 4.7, "isochoric_heat_capacity_MJ_per_m3_K": 1.83, "heat_carriers": {"median_free_path_nm": 59, "median_speed_km_per_s": 2.8, "median_lifetime_ps": 19, "percent_of_heat_capacity_that_carries_half_the_heat": 1.8}, "heat_carriers_along_the_best_direction": {"median_speed_km_per_s": 2.4, "median_lifetime_ps": 18, "percent_of_heat_capacity_that_carries_half_the_heat": 1.1}, "heat_carriers_along_the_worst_direction": {"median_speed_km_per_s": 1.5, "median_lifetime_ps": 34, "percent_of_heat_capacity_that_carries_half_the_heat": 0.11}, "frequency_below_which_heat_is_carried_cm-1": {"50%": 54, "90%": 99}, "percent_of_heat_by_frequency_cm-1": {"0 to 20": 7, "20 to 40": 26, "40 to 60": 27, "60 to 80": 21, "80 to 100": 10, "100 to 120": 5, "over 120": 5}, "percent_of_heat_by_branch": {"1": 22, "2": 31, "3": 33, "4": 3, "5": 1, "6": 2, "7 to 30": 7}, "modes_that_carry_the_most_heat": [{"branch": 3, "at": "q = (1/11, 0, 0)", "equivalent_wavevectors": 6, "frequency_cm-1": 29, "speed_km_per_s": 5.1, "lifetime_ps": 62, "percent_of_heat": 3.8}, {"branch": 3, "at": "q = (0, 1/11, 1/3)", "equivalent_wavevectors": 6, "frequency_cm-1": 31, "speed_km_per_s": 4.9, "lifetime_ps": 53, "percent_of_heat": 2.6}, {"branch": 3, "at": "q = (1/11, 0, 1/3)", "equivalent_wavevectors": 6, "frequency_cm-1": 31, "speed_km_per_s": 4.9, "lifetime_ps": 52, "percent_of_heat": 2.6}, {"branch": 2, "at": "q = (1/11, 0, 0)", "equivalent_wavevectors": 6, "frequency_cm-1": 18, "speed_km_per_s": 3.2, "lifetime_ps": 73, "percent_of_heat": 1.8}, {"branch": 2, "at": "q = (1/11, 0, 1/3)", "equivalent_wavevectors": 6, "frequency_cm-1": 19, "speed_km_per_s": 3.1, "lifetime_ps": 60, "percent_of_heat": 1.2}, {"branch": 2, "at": "q = (0, 1/11, 1/3)", "equivalent_wavevectors": 6, "frequency_cm-1": 20, "speed_km_per_s": 3.1, "lifetime_ps": 60, "percent_of_heat": 1.2}, {"branch": 3, "at": "q = (1/11, 1/11, 0)", "equivalent_wavevectors": 6, "frequency_cm-1": 50, "speed_km_per_s": 4.9, "lifetime_ps": 28, "percent_of_heat": 1.2}, {"branch": 3, "at": "q = (2/11, −1/11, 1/3)", "equivalent_wavevectors": 6, "frequency_cm-1": 50, "speed_km_per_s": 4.8, "lifetime_ps": 29, "percent_of_heat": 1.1}], "heat_capacity_weighted_anharmonic_linewidth_percent_of_frequency": 1.6, "cubic_forces_at_classical_thermal_displacements_percent_of_harmonic": 22, "four_phonon_percent_of_heat_carrying_phonons_scattering": 7, "tunnelling_percent_of_conductivity": 2}, "structure": {"cell": {"a": 6.215, "c": 19.743}, "sites": [["Cr", "6c", 0, 0, 0.1663], ["Si", "6c", 0, 0, 0.4434], ["Se", "18f", 0.0014, 0.3588, 0.4171]], "relaxed_in": "r²SCAN+rVV10", "starting_structure": "a calculated one, made by putting other elements into a structure from the Materials Project or the Crystallography Open Database and relaxing it with the learned potential PET-OMat"}, "ground_state": {"method": "r²SCAN+rVV10", "program": "dft", "energy_above_hull_meV_per_atom": 0, "magnetic_order": "antiferromagnetic"}, "notes_on_the_results": {"notes": ["The conductivity would be 9% higher without four-phonon scattering, and 7% lower in the relaxation-time approximation.", "Our own correction for the longest sound waves, which phono3py's mesh samples poorly, gives 7% of the conductivity.", "The grains' walls are taken to scatter every phonon. The conductivity in grains includes 0.16 W/(m K) of tunnelling, which was calculated again with the walls' scattering added to the modes' widths. The values by axis within one grain include tunnelling.", "By the fitted force constants, the lowest optical mode at Γ is 115 cm⁻¹, with 80% of its kinetic energy on Se and 20% on Cr; and the lowest mode of the waves that double the cell, at q = (0, 0, 3/2), is 22 cm⁻¹, moving the atoms mostly perpendicular to c, with 74% of its kinetic energy on Se and 17% on Cr. Under 40 cm⁻¹ the fit can be off by tens of cm⁻¹, and can hide a weak instability. A mode can be low because its atoms are heavy, so these shares needn't show which atom is held most loosely.", "A separate calculation of its harmonic spectrum, by frozen waves, found no imaginary mode at its own wavevectors."]}, "run_times": {"this_property": ["Drawing of randomly displaced supercells: 2 s on 4 vCPUs (Intel Xeon).", "r²SCAN+rVV10 single point, 146 runs (spin-polarised): from 12 s (30 atoms, 12 k-points) to 50 s (50 atoms, 12 k-points) on 16 vCPUs (AMD EPYC), summing to 58 min.", "PBEsol+U single point (10 atoms, 50 k-points, spin-polarised): 11 s on 4 vCPUs (AMD EPYC).", "PBEsol+U relaxation (10 atoms, 50 k-points, spin-polarised, 8 steps): 26 s on 4 vCPUs (AMD EPYC).", "PBEsol+U relaxation (10 atoms, 196 k-points, spin-polarised, 2 steps): 15 s on 16 vCPUs (AMD EPYC).", "PBEsol+U single point with band energies (10 atoms, 196 k-points, bands at 64 k-points, spin-polarised): 17 s on 16 vCPUs (AMD EPYC).", "PBEsol+U single point with band energies, 2 runs (10 atoms, 196 k-points, spin-polarised): 33 s (bands at 19 k-points) and 37 s (bands at 30 k-points) on 4 vCPUs (AMD EPYC).", "PBEsol+U DFPT permittivity and Born charges with their ground state (10 atoms, 100 k-points, further k-points of its own for the field's response, spin-polarised): 41 s on 16 vCPUs (AMD EPYC).", "phono3py and FourPhonon, phonon Boltzmann transport with three-phonon scattering and randomly sampled four-phonon processes, after a fit of force constants to given forces (10 atoms, 1,089 three-phonon q-points): 4.8 min on 16 vCPUs (AMD EPYC).", "Together these used 17 vCPU-hours."]}}